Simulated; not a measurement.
{"property": "core-level binding energies and their shifts (XPS)", "surface": "bare TiN(100)", "species": "C4F6 (hexafluorobutadiene), adsorbed whole. 2 of its C are each bonded to 1 Ti of the surface; 2 of its F are each bonded to 1 Ti of the surface.", "structure_from": "r²SCAN+rVV10 in our DFT code relaxed it, after a search with a learned potential. It's the lowest structure found in which the adsorbate stays whole, but the search also met a lower product of a reaction. In that functional it lies at -2.57 eV from the clean slab and the free adsorbate.", "series": ["Core levels after adsorption of the fluorocarbons on bare TiN(100), changing the carbon frame", "Core levels after adsorption of C4F6 on the metals, nitrides and oxides that meet in selective deposition, changing the surface"], "slab": "The slab was cut from the bulk crystal, with 4 atomic layers. The lowest 2 are held at the bulk's places. Here its cell has 52 Ti, 52 N, 6 F and 4 C in all, on 1.16 nm², which makes 0.86 of the added species per nm².", "definition": "A binding energy is the energy that takes one electron out of that atom's core shell, with the other electrons relaxed and the nuclei held, as in the main line of an X-ray photoelectron spectrum (XPS). It counts from the Fermi level. For a shift from a gas, the clean face's work function is added. A shift is this line less the other, so that a positive one is a higher binding energy. Its initial-state part is the change in the depth of the shell's Kohn–Sham level without a hole, and its final-state part is the rest, which is negative where the hole is better screened. Satellites, multiplets and vibrations are left out.", "method": "Plane-wave PAW DFT in VASP 6.6.1, in r²SCAN, RPBE and PBEsol, all on that one structure, with a cutoff of 450 eV, real-space projectors, Gaussian smearing of 0.15 eV, a Γ-centred 3×3 mesh, and the Coulomb kernel cut off across the vacuum. The PAW files are Ti_sv, N_GW, F and C. Each energy is the difference of two self-consistent total energies, with and without the hole (ΔSCF). The hole is spherical and has no spin, and the rest of the core is frozen. The runs have no spin. The electron goes to the Fermi level. Our own classical correction, for a charge and its mirror image with the calculated dipole, takes out the repulsion of the hole's periodic images. Charges are Bader's, from critic2, and count the hole's own. They're only a rough guide to a shift, since a hole makes its atom's basin swell, and the border between two atoms of one element moves easily. So a species' gain of Bader electrons overstates what the hole draws from the slab, most of all where its atom is bonded to the surface. A bond here is a distance within about 0.4 Å of the sum of two covalent radii.", "scale": "The calculation gives only differences, so each functional is made to match one measured line of each element, which no shift depends on: F 1s at 694.31 eV in HF gas (as given by Beach, 1985); C 1s at 290.84 eV in CH4 gas (as given by Wang and Chong, 2025); Ti 2p3/2 at 453.8 eV from the Fermi level in titanium (as given by the X-Ray Data Booklet); N 1s at 405.52 eV in NH3 gas (as given by Jana and Herbert, 2023).", "known_errors": "Our lab check was on faces of metals, clean and with atoms or small molecules. r²SCAN missed 19 measured shifts of the substrate's own top atoms by 0.07 eV on average, or 20% of their mean size (RPBE by 0.06 eV and PBEsol by 0.06 eV), and by 0.1 at most, and had the right sign in 15 of the 15 of 0.2 eV or more. It missed 34 binding energies by 0.20 eV on average, or 0.05% (RPBE by 0.26 eV and PBEsol by 0.27 eV), and by 0.7 at most. In a change of those from one species or surface to another it missed by 0.29 eV, or 23% of the changes' mean size. That met our own marks. It had no case like this one, with such a species on this sort of substrate, so these values' errors may be larger. The scale of Ti is set in a metallic crystal, and carries over to other materials less well. On such scales r²SCAN's binding energies of gases were off from measurements by -0.1 to +0.1 eV for Sn, -1.2 to -0.3 eV for Ti, -1.1 to -0.3 eV for Cr, +0.3 to +0.4 eV for Fe and +0.2 to +0.9 eV for Co (at most 0.3%), and no other element was tested. A distance between such a line and another element's has that error too, and shifts between like compounds should be surer. On the molecules by which we chose the PAW files, r²SCAN's shifts differed on average from those of all-electron PySCF, whose whole core relaxes, by 0.03 eV for F (3%; 8 molecules; 0.01 eV in the final-state part alone), 0.05 eV for C (1%; 10 molecules; 0.03 eV in the final-state part alone), 0.09 eV for Ti (3%; 3 molecules; 0.10 eV in the final-state part alone) and 0.04 eV for N (1%; 8 molecules; 0.02 eV in the final-state part alone). In tests on Al, Cu or Ru, a line moved by 0.02 eV on average and 0.07 at most with the holes twice as far apart, at the same coverage (6 holes, in PBEsol); by 0.01 eV on average and 0.02 at most with a finer k-mesh (6 holes, in PBEsol); by 0.04 eV on average and 0.14 at most with a cutoff of 600 eV and exact projectors (6 holes, in r²SCAN). At the top of a tall species the holes' distance moved one by 0.11 eV. No thicker slab of a metal was tested. No shift of a surface species from a free molecule was checked against measurements, and such a one also has the error of the face's vacuum level. The lines are for this coverage, and include the field of the species in the other cells. In three PBEsol tests outside metals, a quarter of the coverage moved a line by 0.14 to 0.37 eV, or 14 to 27% of the species' change to the vacuum level. A line also depends on its structure: bonds 0.02 Å shorter moved one molecule's Hf 4f by 0.22 eV.", "doubts_on_the_structure": ["It counts as whole, but has 2 C–F bonds stretched by over 18%, and so has gone part of the way to a reaction."], "substrate": {"about": "Its own lines are of a hole in a supercell of 128 atoms of the bulk crystal, at the slab's calculated lattice. The scales' crystals have lattices of their own, so even a pure metal's line can differ a little from the one that sets its scale.", "binding_energy_eV": {"Ti 2p3/2": {"r²SCAN": 454.73, "RPBE": 454.75, "PBEsol": 454.76}, "N 1s": {"r²SCAN": 397.22, "RPBE": 397.22, "PBEsol": 397.43}}, "clean_face's_work_function_eV": {"r²SCAN": 2.71, "RPBE": 2.63, "PBEsol": 2.91}, "work_function_with_the_species_in_r²SCAN_eV": 4.29}, "lines": [{"line": "F 1s", "atom": "F1", "which_is": "F in C4F6, bonded to C, and to Ti of the surface", "atoms_like_it_with_itself": 2, "bond_lengths_ang": {"C": [1.56], "surface Ti": [2.19]}, "height_over_the_clean_face's_outermost_heavy_atom_ang": 2.0, "binding_energy_eV": {"r²SCAN": 685.5, "RPBE": 685.35, "PBEsol": 685.43}, "shifts": [{"from": "free C4F6's F bonded to C (the mean of 2 such atoms, at 694.79 eV in r²SCAN)", "eV": {"r²SCAN": -6.58, "RPBE": -6.61, "PBEsol": -6.44}, "initial-state_part_in_r²SCAN_eV": -3.1, "final-state_part_in_r²SCAN_eV": -3.48}], "in_r²SCAN": {"bader_charge_without_and_with_the_hole_e": [-0.65, -0.01], "species'_gain_of_bader_electrons_with_the_hole": 0.63, "correction_for_the_hole's_images_already_included_eV": -0.01}}, {"line": "C 1s", "atom": "C2", "which_is": "C in C4F6, bonded to 2 F and C, and to Ti of the surface", "atoms_like_it_with_itself": 2, "bond_lengths_ang": {"F": [1.37, 1.56], "C": [1.48], "surface Ti": [2.26]}, "height_over_the_clean_face's_outermost_heavy_atom_ang": 2.1, "binding_energy_eV": {"r²SCAN": 287.34, "RPBE": 287.15, "PBEsol": 287.3}, "shifts": [{"from": "free C4F6's C bonded to 2 F and C", "eV": {"r²SCAN": -6.05, "RPBE": -5.93, "PBEsol": -5.76}, "initial-state_part_in_r²SCAN_eV": -3.04, "final-state_part_in_r²SCAN_eV": -3.01}], "in_r²SCAN": {"bader_charge_without_and_with_the_hole_e": [0.65, -0.04], "species'_gain_of_bader_electrons_with_the_hole": 0.9, "correction_for_the_hole's_images_already_included_eV": 0.0}}, {"line": "F 1s", "atom": "F3", "which_is": "F in C4F6, bonded to C", "atoms_like_it_with_itself": 4, "bond_lengths_ang": {"C": [1.37]}, "height_over_the_clean_face's_outermost_heavy_atom_ang": 2.6, "binding_energy_eV": {"r²SCAN": 686.89, "RPBE": 686.77, "PBEsol": 686.79}, "shifts": [{"from": "free C4F6's F bonded to C (the mean of 4 such atoms, at 694.24 eV in r²SCAN, which lie from 693.71 to 694.76)", "eV": {"r²SCAN": -4.63, "RPBE": -4.64, "PBEsol": -4.52}, "initial-state_part_in_r²SCAN_eV": -2.23, "final-state_part_in_r²SCAN_eV": -2.4}], "in_r²SCAN": {"bader_charge_without_and_with_the_hole_e": [-0.68, 0.02], "species'_gain_of_bader_electrons_with_the_hole": 0.56, "range_of_the_like_atoms'_initial-state_shifts_from_this_one_eV": [0.0, 0.12], "correction_for_the_hole's_images_already_included_eV": -0.04}}, {"line": "C 1s", "atom": "C4", "which_is": "C in C4F6, bonded to F and 2 C", "atoms_like_it_with_itself": 2, "bond_lengths_ang": {"F": [1.34], "C": [1.35, 1.48]}, "height_over_the_clean_face's_outermost_heavy_atom_ang": 3.2, "binding_energy_eV": {"r²SCAN": 286.52, "RPBE": 286.36, "PBEsol": 286.49}, "shifts": [{"from": "free C4F6's C bonded to 2 C and F", "eV": {"r²SCAN": -4.94, "RPBE": -4.87, "PBEsol": -4.7}, "initial-state_part_in_r²SCAN_eV": -1.84, "final-state_part_in_r²SCAN_eV": -3.1}], "in_r²SCAN": {"bader_charge_without_and_with_the_hole_e": [0.55, -0.53], "species'_gain_of_bader_electrons_with_the_hole": 0.88, "correction_for_the_hole's_images_already_included_eV": -0.01}}, {"line": "Ti 2p3/2", "atom": "Ti5", "which_is": "surface Ti bonded to 5 N, and to F of the species", "atoms_like_it_with_itself": 2, "bond_lengths_ang": {"N": [2.06, 2.11, 2.12, 2.12, 2.12], "species F": [2.19]}, "height_over_the_clean_face's_outermost_heavy_atom_ang": -0.1, "binding_energy_eV": {"r²SCAN": 455.04, "RPBE": 455.02, "PBEsol": 455.01}, "shifts": [{"from": "the substrate's own line", "eV": {"r²SCAN": 0.31, "RPBE": 0.26, "PBEsol": 0.26}, "initial-state_part_in_r²SCAN_eV": 0.42, "final-state_part_in_r²SCAN_eV": -0.11}], "in_r²SCAN": {"bader_charge_without_and_with_the_hole_e": [1.91, 1.54], "correction_for_the_hole's_images_already_included_eV": 0.0}}, {"line": "Ti 2p3/2", "atom": "Ti6", "which_is": "surface Ti bonded to 5 N, and to C of the species", "atoms_like_it_with_itself": 2, "bond_lengths_ang": {"N": [2.1, 2.11, 2.13, 2.13, 2.14], "species C": [2.26]}, "height_over_the_clean_face's_outermost_heavy_atom_ang": 0.0, "binding_energy_eV": {"r²SCAN": 454.92, "RPBE": 454.88, "PBEsol": 454.86}, "shifts": [{"from": "the substrate's own line", "eV": {"r²SCAN": 0.2, "RPBE": 0.13, "PBEsol": 0.1}, "initial-state_part_in_r²SCAN_eV": 0.19, "final-state_part_in_r²SCAN_eV": 0.01}], "in_r²SCAN": {"bader_charge_without_and_with_the_hole_e": [1.89, 1.51], "correction_for_the_hole's_images_already_included_eV": 0.0}}], "agreement_of_the_functionals": {"shifts_whose_sign_they_agree_on": 6, "shifts_whose_sign_they_disagree_on": 0, "their_mean_span": "0.16 eV, or 4% of the shifts' mean size"}, "clean_face's_top_atoms'_binding_energies_in_r²SCAN_eV": ["Ti bonded to 5 N, 0.2 Å deep: 454.80", "Ti bonded to 6 N, 2.2 Å deep: 454.55"], "structure": {"about": "In Å, with z along the outward normal. The atoms with lines are numbered, and the rest of the species and the slab's nearest atoms follow.", "cell_ang": [[10.77, 0.0, 0.0], [0.0, 10.77, 0.0], [0.0, 0.0, 21.0]], "atoms": ["F1 0.00 0.00 0.00", "C2 1.27 -0.90 0.11", "F3 3.90 2.70 0.58", "C4 2.02 -0.30 1.23", "Ti5 1.13 2.91 -2.08", "Ti6 3.59 1.25 -2.03", "C 3.04 1.75 0.11", "F 1.72 2.57 0.00", "C 2.77 0.82 1.23", "F 3.30 1.18 2.41", "F 1.89 -0.92 2.41", "F 0.72 -2.06 0.58", "N 1.12 2.90 -4.14", "N 1.53 0.84 -2.15", "N 4.02 -0.82 -2.01", "N -0.95 2.49 -2.01", "N 3.21 3.35 -2.13", "N 0.71 4.98 -2.02", "N 3.61 1.25 -4.16", "N 5.68 1.67 -2.03", "Ti -0.53 0.41 -2.08", "Ti 1.94 -1.22 -2.03", "N -0.15 9.09 -2.13", "Ti -0.93 2.48 -4.16", "Ti 3.19 3.30 -4.19", "Ti 0.71 4.97 -4.18", "Ti 1.55 0.82 -4.18", "Ti 4.00 -0.81 -4.17", "Ti 6.09 -0.40 -2.16", "Ti -1.36 4.56 -2.16", "Ti 2.78 5.40 -2.18", "Ti 5.26 3.73 -2.16", "Ti 5.66 1.66 -4.17", "Ti 0.29 7.05 -2.16", "N 8.16 0.00 -2.02", "N 2.36 7.46 -2.03"]}, "run_times": ["the ground state of a slab in VASP, in PBEsol and then RPBE and then r²SCAN (114 atoms): 2,035 s on 16 vCPUs (AMD EPYC).", "a core hole of a slab in VASP, in PBEsol and then RPBE and then r²SCAN, 6 runs (114 atoms): 2,695 to 5,071 s each on 16 vCPUs (AMD EPYC)."]}